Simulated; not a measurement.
{"formula": "La2InSn", "space_group": "Imma", "property": "plasma frequency and Fermi velocity", "method": {"name": "r²SCAN", "program": "The DFT code and BoltzTraP2 26.3.1", "known_error": "In our tests on 28 metals, its plasma frequencies missed the measured ones by 13% in the median and were mostly too high, most of all in the magnets Fe and FeSn, at 1.7 and 2.6 times the measured."}, "notes": ["BoltzTraP2 interpolated the bands from 1000 irreducible k-points. The sums over the Fermi surface are at 300 K, without spin–orbit coupling. The plasma frequency is Drude's, unscreened. All electrons are taken to have one mean free path λ, which isn't calculated. Correlations that make electrons heavier are left out.", "These are the figures of the magnetic order that is given, and can change much with that order."], "caution": "The crystal's structure or ground state is in some doubt; see the notes after the results.", "structure": {"cell": {"a": 7.11, "b": 9.16, "c": 7.417}, "sites": [["La", "8g", 0.25, 0.0296, 0.25], ["In", "4e", 0, 0.25, 0.5438], ["Sn", "4e", 0, 0.25, 0.9567]], "relaxed_in": "r²SCAN", "starting_structure": "a calculated one from the Alexandria database"}, "values": {"plasma_frequency_eV": 2.86, "rms_fermi_velocity_1e5_m_per_s": 3.95, "resistivity_times_mean_free_path_1e-16_ohm_m2": 26.0, "lowest_plasma_frequency_eV": 2.76, "highest_plasma_frequency_eV": 3.04, "resistivity_times_mean_free_path_along_best_axis_1e-16_ohm_m2": 24.0, "resistivity_times_mean_free_path_along_worst_axis_1e-16_ohm_m2": 27.6}, "ground_state": {"method": "r²SCAN", "program": "dft", "energy_above_hull_meV_per_atom": 63, "magnetic_order": "antiferromagnetic"}, "notes_on_the_results": {"notes": ["The plasma frequency is 3.04 eV along a, 2.79 along b and 2.76 along c, with a root mean square of 2.86. On their own k-mesh, these sums have 0.61 states per eV and atom at the Fermi level.", "The resistivity times λ is 24.0 × 10⁻¹⁶ Ω m² along a, 26.7 along b and 27.6 along c, with a harmonic mean of 26.0.", "The remaining notes are on the crystal's structure and ground state.", "Another structure of this formula, one from Alexandria in space group Amm2, lies 54 meV per atom below the crystal.", "Only some starts reach its moments, and DFT often gives such a metal moments that the real one lacks, so this one's may not be real."]}, "run_times": {"this_property": ["r²SCAN single point with band energies, 7 runs (8 atoms, 7×7×7 k-mesh, spin-polarised): from 30 s (bands at 64 k-points) to 86 s (bands at 428 k-points) on 16 vCPUs, summing to 6.2 min.", "BoltzTraP2, band interpolation and Boltzmann transport, 4 runs (8 atoms, 12 bands): from 3 s (64 irreducible k-points) to 9 s (1,000 irreducible k-points) on 4 vCPUs (AMD EPYC), summing to 22 s.", "Together these used 1.7 vCPU-hours."]}}